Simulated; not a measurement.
{"formula": "Li3SbS3", "space_group": "Pna2_1", "property": "large polarons", "method": {"name": "r²SCAN, by Fröhlich's model and Feynman's solution of it, from the band masses, the Born charges and the vibrations at Γ", "program": "dft", "known_error": "In our tests on six simple semiconductors and halides, the electrons' coupling lay within 20% of the value that follows from measurements in five (listed by Devreese, arXiv:cond-mat/0004497) and was half of it in CuCl (whose measured phonon we took from memory), and holes, edges of d or f bands and compounds of Pb, Bi or Po weren't tested."}, "notes": ["Spin–orbit coupling is left out. Where an edge is made of the levels of Sb, other than s levels, it can change that carrier's mass severalfold, and the other values change with the mass.", "Masses are in electron masses, at the polar phonons' energy from each band edge, and α is the Fröhlich coupling. The model leaves out short-range forces, which can trap a carrier whatever its α.", "Here k is in the reciprocal vectors of the cell that is given.", "The remaining notes are on the crystal's structure and ground state.", "The gap in r²SCAN is typically 20 to 30% too narrow, by our tests."], "caution": "The crystal's structure or ground state is in some doubt; see the notes after the results.", "structure": {"cell": {"a": 8.005, "b": 6.796, "c": 10.128}, "sites": [["Li", "4a", 0.06, 0.0436, 0], ["Li", "4a", 0.0888, 0.3458, 0.4585], ["Li", "4a", 0.2431, 0.3747, 0.1588], ["Sb", "4a", 0.2368, 0.3948, 0.7751], ["S", "4a", 0.0368, 0.1384, 0.2663], ["S", "4a", 0.1607, 0.696, 0.4583], ["S", "4a", 0.178, 0.7041, 0.0818]], "relaxed_in": "r²SCAN", "starting_structure": "a calculated one from the Materials Project"}, "values": {"electron_frohlich_coupling": 1.73, "electron_polaron_binding_meV": 70, "electron_polaron_mass_m_e": 1.0, "hole_frohlich_coupling": 2.78, "hole_polaron_binding_meV": 111, "hole_polaron_mass_m_e": 3.1, "mean_longitudinal_polar_phonon_meV": 39}, "ground_state": {"method": "r²SCAN", "program": "dft", "energy_above_hull_meV_per_atom": 0, "magnetic_order": "none"}, "notes_on_the_results": {"notes": ["ε∞ is 5.03 and ε₀ is 11.5, and 1/ε∞ − 1/ε₀, as a mean over directions, is 0.109. The longitudinal polar modes that screen most lie between 17 and 54 meV. One mean stands for them only roughly.", "Electrons, at a point near k = (0, 0.26, 0.29): the conductivity mass is 0.68, and α uses ⟨√m⟩² = 0.71. Summed over the polar modes, α is 1.73, and with a mean phonon of 39 meV the length √(ħ/2mω) is 11.7 Å. The polaron is bound by 69.7 meV, and its mass is 1.0. With the band's anisotropy, the coupling adds to the polaron's mass, to first order, as α = 2.23 would in a round band. By direction and band, the masses run from about 0.27 to 1.5 or more, so one mass stands for them only roughly. At 0.26 Å⁻¹ from this edge the band is still within 0.04 eV of it, where even the heaviest fitted mass would put it 0.16 eV away. So the band is flatter along that way than the model takes it to be, or has another valley there, and these carriers' values are rough. Another valley at a point near k = (0.4, 0, 0), 0.10 eV further from the gap, is left out.", "Holes, at a point near k = (0, 0, 0.38): the conductivity mass is 1.7, and α uses ⟨√m⟩² = 1.7. Summed over the polar modes, α is 2.78, and with a mean phonon of 39 meV the length √(ħ/2mω) is 7.6 Å. The polaron is bound by 111 meV, and its mass is 3.1.", "Each band within 0.12 eV of an edge is calculated out to 0.4 Å⁻¹ from it, and interpolated smoothly between the calculated directions. The conductivity mass is from the carriers' mean squared speed in those bands, by Boltzmann's weights. Their kT is set to two fifths of the phonons' energy, so that a parabolic band's current would be carried at that energy.", "For the coupling and the range of masses, a band is taken as a parabola in each direction, which understates α and the polaron's mass where it flattens further out. Where it doesn't reach the phonons' energy, the parabola is fitted where it comes nearest to that, and is rough. In the coupling, a split-off band counts by its Boltzmann factor at 300 K, or is left out if it's over 0.04 eV away and flat in some direction. A polaron's mass is the conductivity mass times the factor that Feynman's whole solution gives for the ellipsoid that best fits its band.", "The remaining notes are on the crystal's structure and ground state.", "Learned potentials relaxed some other structures of this formula and put them higher, and DFT didn't calculate them, so one may still be lower."]}, "run_times": {"this_property": ["r²SCAN DFPT Γ-point phonons, permittivity and Born charges with their ground state (28 atoms, 36 k-points, further k-points of its own for the field's response): 3.4 min on 16 vCPUs (Intel Xeon).", "r²SCAN single point with band energies, 3 runs (28 atoms, 24 k-points): from 11 s (bands at 10 k-points) to 43 s (bands at 204 k-points) on 16 vCPUs, summing to 76 s.", "r²SCAN single point with band energies, 2 runs (28 atoms, 24 k-points): 12 s (bands at 1 k-point) and 18 s (bands at 7 k-points) on 4 vCPUs (AMD EPYC).", "r²SCAN single point with band energies (28 atoms, 24 k-points, bands at 373 k-points): 1.9 min on 16 vCPUs (Intel Xeon).", "Together these used 1.8 vCPU-hours."]}}